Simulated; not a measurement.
{"formula": "ZrNiBi", "space_group": "F-43m", "property": "orbital make-up of the electronic states", "method": {"name": "r²SCAN, with Löwdin's projections of the states", "program": "our DFT code", "known_error": "In our tests on 61 crystals, our DFT code and VASP agreed within 0.05 eV on a centre and 1 point on a share nine times in ten, but another choice of orbitals often changes a share by 10 to 60% of itself, and typically moves a centre by 0.1 eV, or by 0.3 for an early metal's d and 0.7 for a metal's p."}, "notes": ["Our DFT code projects the states on free atoms' orbitals, made orthogonal by Löwdin's method, and our own script averages over energy, so counts and shares are approximate.", "A shell's centre is the mean energy of the middle 80% of its filled states, over all its element's atoms, and its marks are the means around their 10% and 90% points. Its count includes its share of the bonds, so a formally empty shell has one too.", "Energies are from the Fermi level, and states are counted down to −12 eV, or −17 for Zr 4d, Bi 6s and Bi 6p. A shell may have gaps between its marks, so its centre is a mean and needn't be a level. Weight in a distant band can pull a mark far out, and the centre too.", "Densities of states are of both spins, and are converged to about 5%, except beside narrow peaks and in dips. Those at the Fermi level are averaged over about 0.1 eV, so beside a steep edge they take in its tail.", "The rest of the states lies in shells that aren't named, such as most elements' outer s, or in no orbital, as between the atoms. Most metals' empty p shells aren't projected on, so their neighbours' counts and shares take in part of that weight.", "These states are calculated without spin–orbit coupling, which would split Bi 6p.", "The remaining notes are on the crystal's structure and ground state.", "A real form can lie above another if it is made at high pressure or temperature. DFT can also misrank two forms, as r²SCAN puts rutile above anatase, and hcp Co above bcc."], "values": {"filled_shells": {"Zr 4d": {"electrons_per_atom": 3.2, "centre_eV": -3.12, "lower_mark_eV": -6.7, "upper_mark_eV": -0.6}, "Ni 3d": {"electrons_per_atom": 8.9, "centre_eV": -3.0, "lower_mark_eV": -4.2, "upper_mark_eV": -2.2}, "Bi 6s": {"electrons_per_atom": 1.6, "centre_eV": -12.65, "lower_mark_eV": -13.1, "upper_mark_eV": -10.5}, "Bi 6p": {"electrons_per_atom": 3.7, "centre_eV": -4.51, "lower_mark_eV": -6.3, "upper_mark_eV": -2.2}}, "states_at_the_fermi_level_per_eV_per_atom": 0.65, "mean_states_per_eV_per_atom_in_ranges_from_the_fermi_level": {"−1.5 to 0 eV": 0.22, "−0.3 to 0 eV": 0.55, "0 to 0.3 eV": 0.74, "0 to 1.5 eV": 1.19}, "shares_at_the_fermi_level_percent": {"Zr 4d": 56, "Ni 3d": 25, "Bi 6p": 9, "Bi 6s": 2, "the rest": 7}, "states_at_the_fermi_level_per_eV_per_atom_of_its_element": {"Zr 4d": 1.1, "Ni 3d": 0.48, "Bi 6s": 0.043, "Bi 6p": 0.18}}, "structure": {"cell": {"a": 6.24}, "sites": [["Zr", "4a", 0, 0, 0], ["Ni", "4c", 0.25, 0.25, 0.25], ["Bi", "4b", 0.5, 0.5, 0.5]], "relaxed_in": "r²SCAN", "starting_structure": "a calculated one from the Materials Project"}, "ground_state": {"method": "r²SCAN", "program": "our DFT code", "energy_above_hull_meV_per_atom": 87, "magnetic_order": "none"}, "notes_on_the_results": {"notes": ["Within 1.5 eV of the Fermi level the density of states, per eV and atom and averaged over about 0.1 eV, is highest (2.02) at +0.75 eV. It stays above half of that from +0.53 to +1.28 eV. Unaveraged, it is under 0.002, as in a gap or a very light band, from about −1.58 to −0.93 eV.", "The remaining notes are on the crystal's structure and ground state.", "Another structure of this formula, one from Alexandria in space group Pmma, lies 43 meV per atom below the crystal."]}, "run_times": {"this_property": ["Our DFT code, r²SCAN single point with density of states (3 atoms, 10×10×10 k-mesh, 18×18×18 k-mesh for the density of states): 14 s on 4 vCPUs (AMD EPYC)."]}}